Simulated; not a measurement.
{"formula": "Ag2W2O7", "space_group": "P-1", "property": "point defect", "of": {"defect": "interstitial W"}, "method": {"name": "HSE06 supercell at one k-point, with the atoms held where r²SCAN left them after a search in PBEsol, and corrected for its size", "program": "VASP 6.6.1, with our DFT code for the band gap and the permittivities, our DFT code for the search for higher spins, and pydefect 0.10.1 for the correction"}, "notes": ["Charges from +6 to 0 were calculated, in a supercell of 88 atoms whose images lie 10.1 Å apart. There, at one mean-value k-point, away from Γ, VASP relaxed 24 defect structures with PBEsol, and then, with r²SCAN, the best at each charge that the defect held. A relaxation stops, often at its first step in the second functional, once it is predicted to gain under 4 meV more in the first or 8 meV in the second, and that gain is counted. One that runs out of steps may have up to 50 meV left. The size correction (after Kumagai and Oba) uses a static permittivity of 10 to 21 by axis.", "The remaining notes are on the crystal's structure and ground state.", "r²SCAN puts Cu's and Ag's filled d levels too high, so such a compound's gap is typically 0.8 to 1.5 eV too narrow, and can close."], "caution": "Some of these results are doubtful; see the notes after them.", "structure": {"cell": {"a": 6.014, "b": 7.084, "c": 7.605, "alpha": 72.55, "beta": 85.53, "gamma": 76.52}, "sites": [["Ag", "2i", 0.2212, 0.2132, 0.2452], ["Ag", "2i", 0.2237, 0.835, 0.539], ["W", "2i", 0.2321, 0.2465, 0.7239], ["W", "2i", 0.2254, 0.7906, 0.046], ["O", "2i", 0.0733, 0.7865, 0.2954], ["O", "2i", 0.1075, 0.1426, 1.0018], ["O", "2i", 0.1654, 0.5052, 0.6983], ["O", "2i", 0.2771, 0.5361, 0.0686], ["O", "2i", 0.2987, 0.9016, 0.8046], ["O", "2i", 0.3424, 0.2271, 0.5051], ["O", "2i", 0.482, 0.816, 0.1536]], "relaxed_in": "r²SCAN", "starting_structure": "a measured one from the Crystallography Open Database"}, "values": {"host_band_gap_eV": 2.86, "stable_charges": [6, 5, 4, 3, 2, 1, 0], "further_charges_may_be_stable": true, "transition_levels": [{"charges": "+6/+5", "above_valence_band_eV": null, "below_conduction_band_eV": null}, {"charges": "+5/+4", "above_valence_band_eV": 1.09, "below_conduction_band_eV": 1.77}, {"charges": "+4/+3", "above_valence_band_eV": 1.29, "below_conduction_band_eV": 1.57}, {"charges": "+3/+2", "above_valence_band_eV": 1.53, "below_conduction_band_eV": 1.33}, {"charges": "+2/+1", "above_valence_band_eV": 2.09, "below_conduction_band_eV": 0.77}, {"charges": "+1/0", "above_valence_band_eV": 2.57, "below_conduction_band_eV": 0.29}]}, "ground_state": {"method": "r²SCAN", "program": "our DFT code", "energy_above_hull_meV_per_atom": 0, "magnetic_order": "none"}, "notes_on_the_results": {"notes": ["VASP then ran HSE06 on seven of the defect's structures and on the perfect cell, with the atoms held. Those are the states that were stable in r²SCAN or might become so, with any other spin that lay lowest in PBEsol but that neither of the two could hold, and the hybrid hasn't tested any other charge. The valence-band top is the perfect cell's highest level, moved by r²SCAN's step from its k-point to the true top, and the gap of 2.9 eV is HSE06's by our DFT code. These values leave out spin–orbit coupling, which narrows the ground state's gap by 0.03 eV.", "As the Fermi level rises through the gap, the defect's charge goes from +6 to +5, then +4, then +3, then +2, then +1, then 0. (+5/+4) lies 1.09 eV above the valence-band top and 1.77 eV below the conduction-band bottom. (+4/+3) lies 1.29 eV above the valence-band top and 1.57 eV below the conduction-band bottom. (+3/+2) lies 1.53 eV above the valence-band top and 1.33 eV below the conduction-band bottom. (+2/+1) lies 2.09 eV above the valence-band top and 0.77 eV below the conduction-band bottom. (+1/0) lies 2.57 eV above the valence-band top and 0.29 eV below the conduction-band bottom. No negative state was found to be stable in the gap.", "At a charge of +4, with two unpaired electrons and 62% of the atoms' spin on two W, it has 5 O at 1.81 to 2.07 Å, and one Ag atom has moved 0.8 Å away from it. At a charge of +3, with one unpaired electron and 64% of the atoms' spin on one W, it has 5 O at 1.90 to 2.27 Å. At a charge of +5, with one unpaired electron and 69% of the atoms' spin on one W, it has 5 O at 1.81 to 2.07 Å, and one Ag atom has moved 0.8 Å away from it. At a charge of +2, with two unpaired electrons and 75% of the atoms' spin on three W, it has 5 O at 1.90 to 2.29 Å. At a charge of +6, it has 5 O at 1.79 to 2.06 Å, and 2 Ag atoms have moved 0.9 to 1.2 Å away from it.", "Where a closed shell's last filled and first empty orbitals lay close in energy and were at least partly localised, our DFT code relaxed it in r²SCAN both without spin and as a triplet. For the charge of 0, where they lay 0.22 eV apart, the triplet puts an electron into the conduction band, and so isn't counted as a state of the defect; its total energy is 0.01 eV lower than the closed shell's. With the true, wider gap the defect might hold such a triplet, so the spin at 0 is unsure in r²SCAN. Our DFT code then ran HSE06 on both spins, each held at its own structure in r²SCAN. In HSE06 the triplet at 0 puts a carrier into a band. At the closed shell's structure instead, the triplet puts a carrier into a band. No state with opposed spins and no net moment was sought.", "At a charge of +4, HSE06 leaves a force of 1.2 eV/Å, net of any in the perfect cell, on an atom, so that state might gain up to some tenths of an eV by relaxing.", "Where W has a partly filled d or f shell, its levels are less sure, since its structures and spins come from semilocal functionals, and a hybrid too can misplace such a shell. No run was made at a negative charge, since the search stops where PBEsol shows no level of the defect's own for more electrons, so such a state isn't ruled out. At a charge of +6 the correction for the cell's size is 4.6 eV. It takes the charge as a point, and hasn't been tested here at so high a charge, so what rests on that state is less sure than usual.", "Each charge's spin was chosen at a k-point that splits degenerate levels, and in PBEsol unless another came close there or a triplet was run as above, so a higher one may be the true one. Only its likeliest places were calculated, so a lower one may have been missed. Only the nearest neighbours are listed, so longer bonds may be left out.", "In r²SCAN another spin lay about as low at a charge of +2. The hybrid may not have been run with that spin, so such a charge may be more stable than it seems here.", "The charge +4 is stable by only 0.10 eV, which is within this method's error, so it may not be stable at all. In such a compound of W, HSE06's gap may be too wide as well as too narrow, and the levels' depths err with it.", "At one or more charges, the potentials at the distant atoms, on which the correction for the supercell's size is aligned, disagree among themselves. So that correction is unusually uncertain there, and the values that it's likeliest to spoil aren't given.", "The remaining notes are on the crystal's structure and ground state.", "The crystal's relaxation moved far from the starting structure."], "on_the_method": {"known_error": "This sort of defect wasn't checked systematically, but donors' levels deeper than 0.1 eV were 0.3 eV from measured ones on average, and anion vacancies' 0.5 eV."}}, "run_times": {"this_property": ["Our DFT code, r²SCAN single point (22 atoms, 36 k-points): 13 s on 4 vCPUs (Intel Xeon 6975P-C).", "Our DFT code, HSE06 single point with band energies (22 atoms, 36 k-points, bands at 1 k-point): 2.8 min on 16 vCPUs (AMD EPYC).", "Our DFT code, r²SCAN single point with band energies (22 atoms, 72 k-points, bands at 4 k-points): 19 s on 4 vCPUs (AMD EPYC 9R45).", "Our DFT code, r²SCAN DFPT Γ-point phonons, permittivity and Born charges with their ground state (22 atoms, 60 k-points, further k-points of its own for the field's response): 10 s on one H100 GPU.", "pydefect, finite-size charge corrections, 36 runs: 2 to 6 s each on 4 vCPUs, summing to 96 s.", "Our DFT code, r²SCAN relaxation of a supercell's atoms, to compare its spins, 2 runs (89 atoms, 1 k-point): 3.1 min (3 steps) and 13 min (spin-polarised, 5 steps) on 4 vCPUs (Intel Xeon).", "Our DFT code, HSE06 single point of a supercell, to compare its spins, 3 runs (89 atoms, 1 k-point): from 3.8 min to 41 min (spin-polarised) on 4 vCPUs (Intel Xeon), summing to 58 min.", "Its runs, timed or not, include those on the perfect crystal, and the semilocal search for the defect's structures."]}}